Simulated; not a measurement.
{"material": "amorphous Zn₅₄Mg₂₂Hf₁₆Sn₈ oxide", "family": "amorphous oxide semiconductors", "design": {"base": "Zn", "second": "Hf", "second_percent": 16, "third": "Sn", "third_percent": 8, "fourth": "Mg", "fourth_percent": 22}, "nominal_atomic_percent": {"Hf": 7.14, "Mg": 9.82, "O": 55.36, "Sn": 3.57, "Zn": 24.11}, "method": "The learned potential PET-MAD-S 1.6 cooled 6 melts of about 100 atoms (starting temperature 2600 to 2900 K) at 58 to 190 K/ps, with its pressure corrected to DFT's, to 45% of their starting temperature, and then to 300 K in a few ps. r²SCAN+rVV10 then relaxed each glass's atoms and volume at 0 K. Springs kept the hot anions from pairing. So fast a quench leaves more disorder than a real glass has, and the composition may really crystallise or unmix. VASP then calculated the cells in r²SCAN+rVV10 at one k-point, without spin. A cell counts as relaxed if no force is over 0.15 eV/Å. A learned potential proposes how the ions follow a strain or a field, and directions in which it slides are pinned. That can leave one cell's modulus a fifth too high. The moduli are Voigt's averages, an upper bound. Neighbours are counted within 1.32 times the cation's usual distance to its three nearest anions, and their means are over the cations. The mean bond length averages each kind of bond's median. The formation energy is from the elements' crystals and molecules, whose runs had their own cutoff and k-meshes, with no correction. The electrons' responses are plain r²SCAN's. The spectrum is of independent electrons on a finer mesh, with the empty bands raised by HSE06's shift. Tauc's line is fitted where α is 30,000 to 200,000 per cm, and no gap is given where it ends well below the cells' lowest transitions. The index is at 633 nm, from ε∞ in a finite field, with that spectrum's dispersion.", "check_against_measurements": {"summary": "Against measurements on dense films and bulk glasses of oxides and oxynitrides, this method's mean error, and its root-mean-square error in a change, were: density 1% low and 5% (45 cases); Young's modulus 18% low and 21% (29 cases); index 1% high and 3% (34 cases); dielectric constant κ 3% low and 37% (76 cases); Tauc gap 13% low and 23% (31 cases, and 1 with no value). Over amorphous materials of all sorts, they were 1% high and 2% for 50 bond lengths, and 1% high and 13% for 53 coordination numbers. No formation energy or thermal conductivity was compared.", "properties": {"density": {"bar": "met", "least_change_taken_as_resolved": "12%"}, "Young's modulus": {"bar": "missed, with an error in a change of 21% (23% among films), against a bar of 11% and 64% for predicting no change", "least_change_taken_as_resolved": "26%"}, "refractive index": {"bar": "missed, with an error in a change of 4.1% among films, against a bar of 3.5% and 19% for predicting no change", "least_change_taken_as_resolved": "7%"}, "dielectric constant κ": {"bar": "missed, with an error in a change of 37% (45% among films), against a bar of 15% and 90% for predicting no change", "least_change_taken_as_resolved": "57%"}, "mean bond length": {"bar": "missed, with an error in a change of 2.7% among films, against a bar of 2% and 22% for predicting no change", "least_change_taken_as_resolved": "4%"}, "mean coordination number": {"bar": "missed, with an error in a change of 13% (15% among films), against a bar of 10% and 69% for predicting no change", "least_change_taken_as_resolved": "17%"}}}, "density_g_per_cm3": {"mean": 6.096, "standard_error": 0.065, "cells": 6}, "youngs_modulus_gpa": {"mean": 117.069, "standard_error": 4.901, "cells": 6}, "refractive_index": {"mean": 1.962, "standard_error": 0.002, "cells": 4}, "static_dielectric_constant": {"mean": 13.729, "standard_error": 0.438, "cells": 4}, "mean_coordination": {"mean": 4.775, "standard_error": 0.046, "cells": 6}, "mean_bond_length_angstrom": {"mean": 2.025, "standard_error": 0.004, "cells": 6}, "formation_energy_ev_per_atom": {"mean": -2.298, "standard_error": 0.012, "cells": 6}, "reuss_lower_bound_on_youngs_modulus_gpa": 109.051, "neighbours": {"Hf": {"O": {"number": 6.023, "median_distance_angstrom": 2.093}}, "Mg": {"O": {"number": 4.949, "median_distance_angstrom": 2.029}}, "O": {"Hf": {"number": 0.782, "median_distance_angstrom": 2.093}, "Mg": {"number": 0.882, "median_distance_angstrom": 2.029}, "Sn": {"number": 0.353, "median_distance_angstrom": 2.063}, "Zn": {"number": 1.834, "median_distance_angstrom": 1.987}}, "Sn": {"O": {"number": 5.571, "median_distance_angstrom": 2.063}}, "Zn": {"O": {"number": 4.215, "median_distance_angstrom": 1.987}}}, "notes_on_the_results": {"remarks": ["2 of the 6 melts showed Bragg peaks at first, and ended amorphous only when cooled again, faster.", "HSE06's highest filled and lowest empty levels at Γ, which may be a defect's, lie 3.32, 3.37, 3.25, 3.41 eV apart in the cells. It puts the six levels on each side of the gap 1.23 eV further apart, on average, than r²SCAN does.", "No Tauc gap is given, since the fitted line ends below the cells' lowest transitions.", "The cells' own indices are 1.967, 1.958, 1.960, 1.963, and those cells' mean density is 6.001 g/cm³."]}, "run_times": ["melt and quench on the learned potential PET-MAD-S 1.6 (with VASP's single points, to correct its pressure), 6 runs (98 to 101 atoms): 1,991 to 5,201 s each on 16 vCPUs (AMD EPYC, Intel Xeon).", "r²SCAN+rVV10 relaxation in VASP, 6 runs (98 to 101 atoms): 568 to 3,363 s each on 16 vCPUs (AMD EPYC, Intel Xeon).", "r²SCAN response to a field in VASP, 4 runs (98 to 101 atoms): 1,677 to 2,306 s each on 16 vCPUs (AMD EPYC, Intel Xeon).", "r²SCAN+rVV10 force constants in VASP, 4 runs (98 to 101 atoms): 816 to 1,971 s each on 16 vCPUs (AMD EPYC, Intel Xeon).", "r²SCAN+rVV10 elastic constants in VASP, 6 runs (98 to 101 atoms): 1,445 to 4,020 s each on 16 vCPUs (AMD EPYC, Intel Xeon).", "HSE06 levels in VASP, 4 runs (98 to 101 atoms): 159 to 260 s each on 16 vCPUs (AMD EPYC, Intel Xeon).", "r²SCAN optical spectrum in VASP, 4 runs (98 to 101 atoms): 932 to 2,188 s each on 16 vCPUs (AMD EPYC, Intel Xeon)."]}